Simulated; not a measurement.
{"formula": "Ba2CaSeO6", "space_group": "Fm-3m", "property": "dielectric response", "method": {"name": "r²SCAN perturbation theory, at 0 K", "program": "dft", "known_error": "In our tests against measurements, in r²SCAN, electronic permittivities of main-group and closed-shell compounds were typically 4% too high (65 crystals), and static ones under 20 were 4% off (85, mostly measured at room temperature)."}, "notes": ["The indices and the reflectance, at normal incidence, hold well below the gap and above the vibrations, and the polarisability is by Clausius and Mossotti's relation.", "Tensors have x along a and y in the plane of a and b, and a Born tensor is that of the atom at its site's listed position, with a row for each direction of the field.", "The listed frequencies are harmonic, at Γ and transverse, with each degenerate set given once. Stability away from Γ wasn't calculated.", "The remaining notes are on the crystal's structure and ground state.", "The gap in r²SCAN is typically 20 to 30% too narrow, by our tests."], "values": {"static_permittivity": 15.0, "electronic_permittivity": 3.87, "ionic_permittivity": 11.2, "refractive_index": 1.97, "principal_refractive_indices": [1.966, 1.966, 1.966], "birefringence": 0.0, "reflectance_below_the_gap": 0.106, "electronic_polarisability_Å3_per_formula_unit": 16.1, "static_permittivity_tensor": [[15.0, 0, 0], [0, 15.0, 0], [0, 0, 15.0]], "electronic_permittivity_tensor": [[3.87, 0, 0], [0, 3.87, 0], [0, 0, 3.87]], "born_charges_e": [{"site": "Ba", "mean": 2.73}, {"site": "Ca", "mean": 2.89}, {"site": "Se", "mean": 4.89}, {"site": "O", "mean": -2.21, "tensor": [[-2.94, 0, 0], [0, -1.84, 0], [0, 0, -1.84]]}], "infrared_active_frequencies_cm-1": [144, 257, 445, 586], "permittivity_that_each_adds": [5.35, 3.33, 1.94, 0.56], "other_optical_frequencies_cm-1": [119, 132, 318, 455, 514, 712], "highest_polar_longitudinal_frequency_cm-1": 680}, "structure": {"cell": {"a": 8.203}, "sites": [["Ba", "8c", 0.25, 0.25, 0.25], ["Ca", "4a", 0, 0, 0], ["Se", "4b", 0.5, 0.5, 0.5], ["O", "24e", 0.2785, 0, 0]], "relaxed_in": "r²SCAN", "starting_structure": "a calculated one from the Materials Project"}, "ground_state": {"method": "r²SCAN", "program": "dft", "energy_above_hull_meV_per_atom": 0, "magnetic_order": "none"}, "notes_on_the_results": {"notes": ["Of the 11.2 that the ions add to the mean permittivity, 5.35 comes from the vibration at 144 cm⁻¹ (kinetic energy 44% Ba, 28% O and 22% Se), 3.33 from that at 257 cm⁻¹ (82% Ca and 17% O) and 1.94 from that at 445 cm⁻¹ (57% Se and 39% O). The polar vibrations' mean frequency, weighted by what each adds and taken over inverse squares, is 187 cm⁻¹.", "The lowest optical vibration's kinetic energy is 100% Ba, and the highest one's 100% O.", "The structure's symmetry forbids piezoelectricity."]}, "run_times": {"this_property": ["r²SCAN DFPT Γ-point phonons, permittivity and Born charges with their ground state (10 atoms, 4×4×4 k-mesh, further k-points of its own for the field's response): 34 s on 4 vCPUs (AMD EPYC)."]}}